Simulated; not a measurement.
{"film": "amorphous InGaZnO₄ of low density (5.24 g/cm³)", "defect": "one added H", "method": "Plane-wave PAW DFT in VASP 6.6.1, with the potentials In_d, Ga_d_GW, Zn, O and H, at 450 eV, in a periodic amorphous cell of about 72 metal atoms, made self-consistent at the one k-point (¼, ¼, ¼). Each run begins with a rough one in PBEsol, which in a charged cell gives a BRMIX warning, as it starts from neutral atoms. Every run is a single point at a structure that r²SCAN relaxed in our DFT code, in a cell that a learned potential had quenched. A defect's structure is a minimum from a search about one site. It needn't be the lowest there, nor its charge the stable one. The cell has one defect for about 100 O, and a uniform background cancels any charge. Its O are matched to the perfect film's by the least movement, which also names any vacant site, and a distance from the defect is from the nearest of that site and its H. r²SCAN and LAK are meta-GGAs, and HSE06 is a screened hybrid. A quadrupole coupling, as NMR sees it, is C_Q = eQV_zz/h, where V_zz is the largest principal value in size of the electric field gradient at the nucleus, with the atoms at rest and no spin. η is that tensor's asymmetry, from 0 to 1, and near 1 the sign of C_Q means little. Q is 2.85783 for ²H, −25.58 for ¹⁷O, 772 for ¹¹⁵In, 107 for ⁷¹Ga and 122 for ⁶⁷Zn, in mb (Pyykkö, Mol. Phys. 116, 1328, 2018), the last good to 8%. The cores are frozen, so their polarisation is left out. The atoms described are any H, any hydroxyl's O, the nearest metal to any H on metal and, where electrons are trapped, the nearby metal or pair of metals whose spheres gain most s electrons in r²SCAN. Beside an H, those must also match the metals that hold the electrons in our DFT code. If that leaves no O or no metal, the most changed one is added, which is that within 4 Å whose 1s level the defect moves most, up or down. In, Ga and Zn count as bonded to O within 2.65, 2.35 and 2.5 Å, and to H within 2.45, 2.2 and 2.25, and H to O within 1.3.", "film's_making": "The film is modelled by 8 cubic, periodic and stoichiometric cells of 168 atoms, with no surface and no hydrogen of their own. A learned potential cooled each from a melt, at 10 K/ps from 1,900 to 700 K, in a swollen box that it then released, which left it less dense, with wider voids. r²SCAN relaxed the cells to zero pressure, though a cube keeps a shear stress of about 1 GPa, and aged them: it put a vacancy (neutral, and +2) or a proton at each O, or a hydride beside each metal atom, relaxed, undid that and relaxed again, and kept any form that was over 0.04 eV lower with no O–O or metal–metal bond. A wider search can still find lower ones. A sputtered or ALD film isn't made so, and its structure may differ.", "known_errors": "Against PySCF's r²SCAN with all electrons in 11 small molecules, the gradients at In, Ga and Zn were on average 10 to 12% too small with the usual potentials, and 2 to 4% with semicore ones, which free the next s and p shells. With either they were about 4% too small at O, and 3% too large at H. In four cells of amorphous InGaZnO₄, semicore potentials raised In's by 10%, Ga's by 9% and Zn's by 4%. No value here is corrected for that. In five defects' cells with the usual potentials, a cutoff of 600 eV or four k-points moved an element's in r²SCAN by under 1% on average. No larger cell was tried, and no second code has repeated a film.", "lab_check": "Against seven measured couplings of Zn, Ga and O in crystalline oxides and hydroxides, r²SCAN's median miss was 20%, which misses our bar of 15%, LAK's 20% and HSE06's 18%. r²SCAN's were 20 to 26% too small at three Ga, 43% at the one Zn, and up to 17% too large at three O. With semicore potentials, which we tried afterwards, its median miss was 18%. We found none at In or H, or in a film.", "series": "Quadrupole couplings: added H atoms in amorphous InGaZnO₄ of low density (5.24 g/cm³)", "cell": {"name": "cell 1, site 110, from a later search", "atoms_with_no_defect": "In24 Ga24 Zn24 O96", "side_Å": 13.43, "film's_density_g/cm³": 5.24}, "charge": "+1", "hydrogen_is": "a hydroxyl", "atoms_within_4_Å_of_the_defect_or_described_below,_by_their_numbers_in_this_cell,_xyz_in_Å": "H 168: 0.00 0.00 0.00; O 107: 0.53 -0.81 -0.01; O 79: -0.54 1.04 1.89; Ga 31: 2.40 -0.37 0.25; Ga 30: 0.22 -0.59 2.56; O 72: -2.06 -1.64 -0.89; In 16: -0.68 -2.70 0.51; O 157: 2.51 1.46 0.09; O 81: 1.99 0.03 2.23; In 11: 1.43 2.13 1.79; O 129: -1.90 -1.70 1.95; Zn 71: -1.58 -1.15 -2.64; O 127: 2.64 -1.25 -1.62; O 153: 0.62 -2.38 2.31; Ga 32: -2.31 1.65 2.14; In 14: 1.11 -0.25 -3.37; O 110: 0.39 -2.18 -2.95; In 9: -3.46 -1.12 0.63; O 100: 1.72 1.63 -2.84; O 139: 0.98 -3.61 -0.30; Ga 29: 1.65 -2.87 -1.79; O 120: -3.65 0.80 1.20; O 121: -0.86 0.06 -3.87; O 155: 0.67 3.83 0.94", "about_this_form": ["The film doesn't go back once this defect is undone, so its changes include a lasting rearrangement."], "nuclei": [{"nucleus": "²H of atom 168", "is": "a hydroxyl's H", "neighbours_(and_how_many_O_each_metal_has)": "nearest O at 0.968 and 2.22 Å; its O has Ga at 1.94 Å (5 O), In at 2.31 Å (6 O)", "C_Q_MHz": {"r²SCAN": 0.295, "LAK": 0.295, "HSE06": 0.296}, "η": {"r²SCAN": 0.06, "LAK": 0.06, "HSE06": 0.06}}, {"nucleus": "¹⁷O of atom 107", "is": "a hydroxyl's O", "neighbours_(and_how_many_O_each_metal_has)": "Ga at 1.94 Å (5 O), In at 2.31 Å (6 O); H at 0.968 Å", "from_the_defect_Å": 0.97, "in_the_perfect_film": "Ga at 1.89 Å (4 O), In at 2.06 Å (4 O), In at 2.22 Å (6 O)", "moved_from_there_Å": 0.33, "in_the_perfect_film_in_r²SCAN": {"C_Q_MHz": 5.34, "η": 0.25}, "C_Q_MHz": {"r²SCAN": -6.77, "LAK": -7.02, "HSE06": -6.77}, "η": {"r²SCAN": 0.84, "LAK": 0.77, "HSE06": 0.87}}, {"nucleus": "⁷¹Ga of atom 29", "is": "the most changed metal within 4 Å", "neighbours": "O at 1.80, 1.84, 1.85 and 1.91 Å; nearest metal In at 3.11 Å", "from_the_defect_Å": 3.76, "in_the_perfect_film": "O at 1.81, 1.82, 1.86 and 1.89 Å; nearest metal In at 2.90 Å", "moved_from_there_Å": 0.18, "in_the_perfect_film_in_r²SCAN": {"C_Q_MHz": 14.0, "η": 0.82}, "C_Q_MHz": {"r²SCAN": -14.6, "LAK": -14.6, "HSE06": -15.2}, "η": {"r²SCAN": 0.78, "LAK": 0.78, "HSE06": 0.78}}], "other_atoms_within_4_Å": {"columns": "the atom (and its neighbours), its distance from the defect in Å, C_Q in MHz in the perfect film in r²SCAN, the same here in r²SCAN, LAK and HSE06, and η here in r²SCAN", "rows": ["O 79 (InGa2) 2.22 4.60 4.27 3.96 4.47 0.67", "Ga 31 (5 O, was 4 O) 2.45 -22.0 15.5 15.6 16.1 0.90", "Ga 30 (4 O, was 5 O) 2.64 -17.2 20.1 20.2 20.7 0.86", "O 72 (In3Zn) 2.78 3.68 2.92 2.79 2.97 0.92", "In 16 (6 O) 2.83 186 268 265 281 0.70", "O 157 (InGaZn) 2.90 4.73 5.12 4.63 5.37 0.24", "O 81 (InGa2Zn) 2.99 -1.79 -2.18 -2.08 -2.23 0.28", "In 11 (5 O) 3.12 204 231 228 243 0.67", "O 129 (In2Ga, was In2Ga2) 3.21 -2.19 -1.85 -1.78 -1.89 0.53", "Zn 71 (4 O) 3.28 30.6 -36.3 -36.3 -38.4 0.98", "O 127 (In2Ga2, was In2Ga) 3.34 -2.93 3.07 2.91 3.18 0.56", "O 153 (InGa2) 3.37 5.49 5.69 5.32 5.92 0.29", "Ga 32 (4 O) 3.56 4.8 -6.5 -6.5 -6.9 0.73", "In 14 (5 O, was 4 O) 3.56 272 373 367 394 0.67", "O 110 (InGaZn2, was InGaZn) 3.69 4.59 3.26 2.95 3.46 0.22", "In 9 (5 O) 3.69 -219 -237 -234 -252 0.52", "O 100 (InZn3, was In2Zn2) 3.70 -3.23 -2.83 -2.56 -3.03 0.39", "O 139 (InGaZn) 3.76 4.75 5.54 5.09 5.72 0.46", "O 120 (InGaZn) 3.93 5.85 5.82 5.28 6.08 0.52", "O 121 (In2Zn) 3.96 -5.28 5.74 5.29 6.00 0.22", "O 155 (In2Zn) 4.00 5.07 5.40 4.97 5.63 0.58"]}, "run_times": ["r²SCAN ground state, with core levels and field gradients, in VASP, 2 runs (168 to 169 atoms): 721 to 1,159 s each on 16 vCPUs (AMD EPYC, Intel Xeon).", "LAK ground state, with core levels and field gradients, in VASP (169 atoms): 643 s on 16 vCPUs (Intel Xeon).", "HSE06 ground state, with core levels and field gradients, in VASP (169 atoms): 3,104 s on 16 vCPUs (AMD EPYC)."]}